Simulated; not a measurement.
{"formula": "PtAgAu2", "space_group": "Cm", "property": "optical response and colour of a metal", "method": {"name": "r²SCAN", "program": "dft", "known_error": "In our tests on 21 metals, its reflectance near 633 nm missed the measured one by 4 percentage points in the median, but by 19 to 28 in copper, TiN and AuAl₂, and in an earlier test by 38 in VN."}, "notes": ["The spectrum is that of independent particles, without local fields or spin–orbit coupling. The free electrons' damping isn't calculated, but taken as 0.1 eV. The transitions between bands are smeared by 0.1 eV, and their lifetimes, which would smooth peaks and dips, are left out.", "A reflectance is a flat surface's at normal incidence, and the colour is that of its mirror reflection in daylight. They and ε are means over polarisations. The film is free-standing and has that mean ε, and the sunlight is AM1.5G. The sphere is far smaller than the wavelength, and a value for a range is a mean over photon energy.", "r²SCAN puts the filled d bands of Ag and Au too high, so any transitions from them begin too low, in a true metal by some tenths of an eV.", "The lowest plasmon is taken as the first energy at which ε₁ rises through zero with an ε₂ under 2, or under 5 if that zero is sharp. The strongest peak of energy loss can lie far higher. Over 8 eV ε₁ often grazes zero, so the plasmon can be many eV wide, and another zero could have counted. Its energy hasn't been tested against measurement."], "structure": {"cell": {"a": 9.598, "b": 2.871, "c": 4.946, "beta": 100.06}, "sites": [["Pt", "2a", 0, 0, 0], ["Ag", "2a", 0.2517, 0, 0.7472], ["Au", "2a", 0.4984, 0, 0.4999], ["Au", "2a", 0.746, 0, 0.2399]], "relaxed_in": "r²SCAN", "starting_structure": "a calculated one from the Alexandria database"}, "values": {"unscreened_plasma_energy_of_free_electrons_eV": 6.62, "least_unscreened_plasma_energy_over_polarisations_eV": 6.23, "polarisation_of_plasmon_and_onset": "in the direction in which the crystal conducts best", "lowest_plasmon_eV": 22.22, "interband_onset_eV": null, "reflectance_percent": {"450 nm": 53, "550 nm": 57, "633 nm": 62, "650 nm": 63}, "permittivity_at_633_nm": {"ε1": -7.8, "ε2": 15}, "interband_ε2": {"0.5 eV": 60, "0.75 eV": 23, "1 eV": 20, "1.25 eV": 22, "1.5 eV": 19, "2 eV": 14, "3 eV": 10, "5 eV": 5.3}, "plasmonic_quality_−ε1/ε2_at_633_nm": 0.53, "colour_CIELAB": {"L*": 80, "a*": 3, "b*": 5, "C*": 5}, "sunlight_absorbed_by_an_opaque_piece_percent": 33, "daylight_through_a_10_nm_film_percent": 31, "width_of_hyperbolic_range_eV": 0.0, "absorption_of_a_small_sphere_in_water_um2_per_um3": {"400 to 700 nm": 21, "700 to 1350 nm": 4.9}, "mean_interband_ε2_from_800_to_2500_nm": 25}, "ground_state": {"method": "r²SCAN", "program": "dft", "energy_above_hull_meV_per_atom": 24, "magnetic_order": "none"}, "notes_on_the_results": {"notes": ["The free electrons' plasma energy is 6.62 eV (7.0 along b, 6.6 perpendicular to the bc plane and 6.2 along c). The plasmon is given for light polarised in the direction in which the crystal conducts best. That polarisation's ε₁ first rises through zero at 5.88 eV, but with an ε₂ of 4.5 that is too damped to count as a plasmon. With such a loss a zero counts only if its width is under a fifth of its energy, and this one's width is more than that energy. The lowest zero that is sharp, or has little loss, is the plasmon at 22.22 eV.", "For light polarised in the direction in which the crystal conducts best, the ε₂ of the transitions between bands is already over 1 at 0.3 eV, the lowest energy that is looked at, so no onset is given. A clear window, in which it stays under 1 just above the plasmon, is looked for only where the plasmon lies under 5 eV.", "At 633 nm, depending on the polarisation, the reflectance runs from 61 to 64%, a contrast of 4 points by the unrounded values.", "The absorption of a small sphere of it in water has no strong, clear peak between 0.5 and 5 eV, but rises to 79 μm² per μm³ by 5 eV. The sphere's plasmon needs ε₁ near −3.5 and a small ε₂.", "From 5.51 eV to 5.87 eV, ε₁ is negative for one polarisation and positive for another. But to count as hyperbolic it has to be larger in size than ε₂ in both, and no such range is 0.05 eV wide. Within that stretch it comes nearest at 5.69 eV, where ε is −0.25 + 4.6i along b and 0.26 + 4.5i at 9° from a."]}, "run_times": {"this_property": ["r²SCAN single point with independent-particle optics (4 atoms, 972 k-points, 66 bands, k·p interpolation between the k-points): 2.5 min on 4 vCPUs (Intel Xeon)."]}}